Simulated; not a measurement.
{"material": "Pnma NiGe(001) on P-62m TaN(10-11)", "family": "joints between two conductors", "design": {"substrate": "TaN", "film": "NiGe", "fit": 1}, "method": "One abrupt interface between two stoichiometric slabs in vacuum, at 0 K, with the film strained to the substrate. Each crystal was relaxed beforehand in r²SCAN+rVV10 in VASP. The learned potential PET-MAD ranked its faces and endings, and with D3 chose the arrangement, and but for a ferromagnet set the film's thinning and inner displacements and each slab's far face, which DFT holds as they are. r²SCAN+rVV10 in our DFT code (PAW, 480 eV, dipole correction) relaxed up to 6 Å on each side of the interface, and the same atoms of each slab alone, for up to three pairs of endings. The values are those of the pair with the highest work of separation less what its two cuts cost in the potential.", "check_against_measurements": {"summary": "The works were compared with published values for 30 pairs. The 6 pairs of solid elements, whose values rest on estimated surface energies, were 0.27 J/m² off (root mean square), but the 24 of a metal on a carbide, nitride or boride, mostly measured as liquid drops and then raised by 28% (the median by which the solid metals' calculated surface energies exceed their liquids' measured surface tensions), were 1.3 J/m² too high on average, and their differences hardly beat predicting none (1.15 against 1.26 J/m²). The work functions of 41 faces, nearly all of elements, were 0.31 eV off, and 0.11 eV too low on average. Works between other compounds, and the distance, are unchecked. About a fifth of the library was added after this comparison: most of its magnets, ordered alloys and semimetals, every crystal of over 24 atoms, and those with Pr, Nd or a noble gas.", "properties": {"work of separation": {"bar": "missed, with an error in a change of 1.18 J/m², against a bar of 0.45 and 1.44 for predicting no change", "least_change_taken_as_resolved": "1.45 J/m²"}, "contact potential": {"bar": "missed, with an error in a change of 0.41 eV, against a bar of 0.30 and 0.82 for predicting no change", "least_change_taken_as_resolved": "0.45 eV"}}}, "warnings": ["Nothing tests whether the two crystals would react, or whether this interface could be grown. Other faces, endings or oxygen contents can give very different values."], "substrate": {"formula": "TaN", "space_group": "P-62m", "lattice_lengths_A": [5.193, 5.193, 2.905], "face": "(10-11)", "cells_in_the_ending": 1, "outer_planes_before_relaxing": "N, Ta at 0.6 Å, TaN at 1.0 Å, Ta at 1.4 Å", "bare_work_function_eV": 4.09}, "film": {"formula": "NiGe", "space_group": "Pnma", "lattice_lengths_A": [5.315, 3.426, 5.777], "face": "(001)", "cells_in_the_ending": 1, "outer_planes_before_relaxing": "Ge, Ni at 0.6 Å, Ni at 1.3 Å, Ge at 1.9 Å", "bare_work_function_eV": 4.47}, "fit": "3 cells of NiGe(001) on 2 of TaN(10-11), with [100] along [1-210], in 55.6 Å² and 108 atoms; the film is strained by +4.2% and −2.3% in the plane and −0.9% along its normal", "values": {"work_of_separation_J_per_m2": 2.4, "shortest_distance_across_A": 1.9, "contact_potential_eV": 0.38}, "standard_errors": {}, "definitions": {"work_of_separation_J_per_m2": "The energy to part the interface into two relaxed slabs, with the film still strained.", "shortest_distance_across_A": "The shortest distance between an atom of the substrate and one of the film.", "contact_potential_eV": "The film's work function less the substrate's, on the bare faces that join."}, "search": ["the learned potential PET-MAD, with D3's dispersion, relaxed 32 placings, and has a work of separation of 2.44 J/m² for this one", "TaN ends, before relaxing and in one cell of its face, in N, Ta at 0.6 Å, TaN at 1.0 Å, Ta at 1.4 Å", "NiGe ends, before relaxing and in one cell of its face, in Ge, Ni at 0.6 Å, Ni at 1.3 Å, Ge at 1.9 Å"], "other_endings": [], "bonding": "shortest distance across 1.90 Å (Ni–N, the film's atom first); contacts within 1.17 times their covalent radii and 0.7 Å of both atoms' shortest: Ni–N 1.8 per nm² at 1.90 Å, Ge–N 1.8 per nm² at 2.00 Å, Ni–Ta 10.8 per nm² at 2.67–3.25 Å, Ge–Ta 10.8 per nm² at 2.70–3.36 Å", "structure": {"cell_A": [[5.193, 0.0, 0.0], [0.0, 10.707, 0.0], [0.0, 0.0, 35.84]], "symbols": "N Ta Ta N Ta N N Ta Ta N Ta N N Ta Ta N Ta N N Ta Ta N Ta N N Ta Ta N Ta N N Ta Ta N Ta N N Ta Ta N Ta N N Ta Ta N Ta N N Ta Ta N Ta N N Ta Ta N Ta N Ge Ni Ni Ge Ge Ni Ni Ge Ge Ni Ni Ge Ge Ni Ni Ge Ge Ni Ni Ge Ge Ni Ni Ge Ge Ni Ni Ge Ge Ni Ni Ge Ge Ni Ni Ge Ge Ni Ni Ge Ge Ni Ni Ge Ge Ni Ni Ge", "substrate_atoms": 60, "positions_from_the_learned_potential_A": [[0.97, 4.71, 6.5], [0.04, 3.07, 7.1], [2.59, 0.84, 7.38], [0.6, 1.02, 7.29], [2.62, 4.36, 7.76], [3.59, 2.4, 8.3], [1.01, 3.25, 8.88], [5.19, 1.42, 9.41], [5.18, 4.75, 9.8], [3.16, 4.73, 9.81], [2.6, 2.68, 10.21], [3.61, 0.85, 10.77], [1.01, 1.68, 11.3], [2.6, 5.2, 11.85], [5.19, 3.15, 12.26], [3.15, 3.15, 12.26], [2.59, 1.11, 12.66], [1.01, 4.62, 13.2], [1.01, 0.11, 13.75], [2.59, 3.63, 14.3], [5.18, 1.57, 14.72], [3.16, 1.59, 14.71], [5.19, 4.88, 15.1], [0.97, 3.05, 15.67], [3.59, 3.9, 16.18], [2.54, 2.02, 16.73], [5.14, 10.7, 17.16], [0.55, 5.35, 17.14], [5.15, 3.36, 17.61], [0.87, 1.54, 17.9], [3.57, 10.07, 6.5], [2.64, 8.43, 7.1], [5.19, 6.19, 7.38], [3.2, 6.37, 7.29], [0.02, 9.72, 7.76], [0.99, 7.75, 8.3], [3.61, 8.6, 8.88], [2.59, 6.77, 9.41], [2.59, 10.11, 9.8], [0.56, 10.08, 9.81], [0.0, 8.03, 10.21], [1.01, 6.21, 10.77], [3.61, 7.04, 11.3], [5.19, 10.55, 11.85], [2.6, 8.51, 12.26], [0.56, 8.51, 12.26], [5.19, 6.46, 12.66], [3.61, 9.98, 13.2], [3.6, 5.46, 13.74], [0.0, 8.98, 14.29], [2.59, 6.93, 14.69], [0.57, 6.93, 14.71], [2.59, 10.25, 15.1], [3.62, 8.41, 15.62], [1.0, 9.25, 16.18], [0.0, 7.36, 16.76], [2.54, 5.36, 17.16], [3.14, 0.03, 17.14], [2.59, 8.65, 17.47], [3.56, 6.9, 17.92], [4.63, 8.75, 29.34], [0.88, 10.54, 28.82], [3.54, 10.54, 28.31], [2.03, 8.75, 27.83], [5.16, 10.54, 26.62], [3.64, 8.75, 26.1], [1.07, 8.76, 25.49], [2.61, 10.54, 24.89], [4.63, 8.76, 23.81], [0.98, 10.57, 23.21], [3.6, 10.55, 22.61], [2.01, 8.78, 22.06], [0.03, 10.56, 20.89], [3.67, 8.8, 20.47], [1.0, 8.75, 19.58], [2.57, 10.56, 19.41], [4.63, 1.61, 29.34], [0.88, 3.4, 28.82], [3.54, 3.4, 28.31], [2.03, 1.62, 27.83], [5.16, 3.4, 26.62], [3.64, 1.62, 26.1], [1.07, 1.62, 25.49], [2.61, 3.4, 24.89], [4.62, 1.6, 23.84], [0.97, 3.39, 23.25], [3.6, 3.39, 22.64], [2.05, 1.64, 22.04], [0.05, 3.38, 20.98], [3.7, 1.66, 20.39], [1.15, 1.72, 19.76], [2.8, 3.44, 19.11], [4.63, 5.18, 29.34], [0.88, 6.97, 28.82], [3.54, 6.97, 28.31], [2.03, 5.18, 27.83], [5.16, 6.97, 26.62], [3.64, 5.18, 26.1], [1.07, 5.19, 25.49], [2.61, 6.97, 24.89], [4.63, 5.19, 23.82], [0.98, 6.97, 23.18], [3.6, 6.97, 22.62], [2.05, 5.15, 22.1], [0.01, 6.95, 20.86], [3.72, 5.09, 20.51], [1.15, 5.07, 19.76], [2.59, 6.94, 19.63]], "relaxed_positions_A": [[0.97, 4.71, 6.5], [0.04, 3.07, 7.1], [2.59, 0.84, 7.38], [0.6, 1.02, 7.29], [2.62, 4.36, 7.76], [3.59, 2.4, 8.3], [1.01, 3.25, 8.88], [5.19, 1.42, 9.41], [5.18, 4.75, 9.8], [3.16, 4.73, 9.81], [2.6, 2.68, 10.21], [3.61, 0.85, 10.77], [1.01, 1.68, 11.3], [2.6, 5.2, 11.85], [5.19, 3.15, 12.26], [3.15, 3.15, 12.26], [2.59, 1.11, 12.66], [1.02, 4.63, 13.21], [1.02, 0.1, 13.73], [2.6, 3.63, 14.3], [5.2, 1.58, 14.69], [3.16, 1.59, 14.68], [5.2, 4.89, 15.11], [1.01, 3.06, 15.66], [3.61, 3.9, 16.17], [2.57, 2.02, 16.71], [5.18, 10.7, 17.14], [0.57, 5.34, 17.1], [5.2, 3.34, 17.6], [0.95, 1.56, 17.88], [3.57, 10.07, 6.5], [2.64, 8.43, 7.1], [5.19, 6.19, 7.38], [3.2, 6.37, 7.29], [0.02, 9.72, 7.76], [0.99, 7.75, 8.3], [3.61, 8.6, 8.88], [2.59, 6.77, 9.41], [2.59, 10.11, 9.8], [0.56, 10.08, 9.81], [0.0, 8.03, 10.21], [1.01, 6.21, 10.77], [3.61, 7.04, 11.3], [5.19, 10.55, 11.85], [2.6, 8.51, 12.26], [0.56, 8.51, 12.26], [5.19, 6.46, 12.67], [3.62, 9.99, 13.2], [3.61, 5.45, 13.74], [0.01, 8.97, 14.3], [2.61, 6.94, 14.69], [0.57, 6.93, 14.7], [2.61, 10.24, 15.09], [3.65, 8.41, 15.62], [1.03, 9.25, 16.17], [0.02, 7.38, 16.77], [2.57, 5.37, 17.15], [3.19, 0.03, 17.08], [2.64, 8.69, 17.51], [3.6, 6.93, 17.92], [4.55, 8.72, 29.36], [0.8, 10.51, 28.84], [3.46, 10.51, 28.33], [1.96, 8.72, 27.85], [5.09, 10.51, 26.64], [3.56, 8.72, 26.12], [0.99, 8.73, 25.51], [2.53, 10.51, 24.91], [4.54, 8.73, 23.84], [0.91, 10.53, 23.23], [3.52, 10.51, 22.62], [1.92, 8.75, 22.07], [-0.05, 10.51, 20.9], [3.59, 8.76, 20.49], [0.89, 8.69, 19.53], [2.46, 10.52, 19.48], [4.55, 1.58, 29.36], [0.8, 3.37, 28.84], [3.46, 3.37, 28.33], [1.96, 1.59, 27.85], [5.09, 3.37, 26.64], [3.56, 1.59, 26.12], [0.99, 1.59, 25.51], [2.53, 3.37, 24.91], [4.54, 1.58, 23.85], [0.91, 3.36, 23.26], [3.54, 3.37, 22.64], [1.96, 1.61, 22.06], [-0.02, 3.36, 20.96], [3.6, 1.61, 20.44], [1.04, 1.66, 19.78], [2.77, 3.4, 19.12], [4.55, 5.15, 29.36], [0.8, 6.94, 28.84], [3.46, 6.94, 28.33], [1.96, 5.16, 27.85], [5.09, 6.94, 26.64], [3.56, 5.16, 26.12], [0.99, 5.16, 25.51], [2.53, 6.94, 24.91], [4.54, 5.17, 23.85], [0.92, 6.95, 23.2], [3.53, 6.94, 22.63], [1.96, 5.12, 22.09], [-0.06, 6.92, 20.9], [3.65, 5.09, 20.51], [1.08, 5.07, 19.77], [2.51, 6.92, 19.6]], "largest_force_eV_per_A": 0.078}, "run_times": ["structure search with the learned potential PET-MAD and D3 (108 atoms): 207 s on 16 vCPUs (AMD EPYC).", "r²SCAN+rVV10 relaxation of a slab in our DFT code, 3 runs (48 to 108 atoms): 91 to 210 s each on 16 vCPUs (AMD EPYC, Intel Xeon).", "r²SCAN+rVV10 single point of a slab in our DFT code, 3 runs (48 to 108 atoms): 56 to 217 s each on 16 vCPUs (AMD EPYC, Intel Xeon)."]}